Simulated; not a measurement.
{"formula": "C25H20Cl4O8S4Si", "space_group": "I-4", "property": "spin–orbit splittings at the band edges", "method": {"name": "r²SCAN with spin–orbit coupling", "program": "dft", "known_error": "In our tests on 11 semiconductors with no atom heavier than tellurium, r²SCAN's split-off energies were typically 5% under the measured ones (in Carrier and Wei, arXiv:cond-mat/0403409), while its gaps are usually too narrow, and its spin splittings have had only one test against measurement (Sakano et al., arXiv:1205.3005)."}, "notes": ["The bands, and so the gap, were made self-consistent with spin–orbit coupling, with no atom moved.", "Coordinates of k are in the reciprocal axes of the conventional cell.", "The remaining notes are on the crystal's structure and ground state.", "In a crystal of molecules, the gap in r²SCAN+rVV10 was typically 35 to 45% narrower than by G₀W₀ in our tests."], "values": {"r²SCAN_gap_without_the_coupling_eV": 3.04, "r²SCAN_gap_with_the_coupling_eV": 3.04, "valence_top_at": "near k = (0.17, 0.17, 0)", "conduction_bottom_at": "zone-boundary point k = (1, 0, 0)", "valence_spin_splitting_meV": 1, "valence_spin_splitting_coefficient_α_eV_Å": "under 0.05", "conduction_spin_splitting_meV": 0, "conduction_spin_splitting_coefficient_α_eV_Å": "under 0.05"}, "structure": {"cell": {"a": 12.914, "c": 8.831}, "sites": [["H", "8g", 0.0702, 0.3598, 0.7212], ["H", "8g", 0.0689, 0.2643, 0.4355], ["H", "8g", 0.1081, 0.8598, 0.4282], ["H", "8g", 0.1798, 0.2642, 0.3161], ["H", "8g", 0.2136, 0.7709, 0.421], ["Si", "2a", 0, 0, 0], ["C", "2c", 0, 0.5, 0.25], ["C", "8g", 0.0016, 0.884, 0.8782], ["C", "8g", 0.0368, 0.2863, 0.7534], ["C", "8g", 0.0444, 0.765, 0.6872], ["C", "8g", 0.0664, 0.8614, 0.7588], ["C", "8g", 0.1285, 0.2159, 0.3851], ["C", "8g", 0.1591, 0.8101, 0.4957], ["O", "8g", 0.0752, 0.1437, 0.2884], ["O", "8g", 0.0982, 0.7294, 0.5655], ["S", "8g", 0.0864, 0.215, 0.8997], ["Cl", "8g", 0.0065, 0.388, 0.1337]], "relaxed_in": "r²SCAN+rVV10", "starting_structure": "a measured one from the Crystallography Open Database"}, "ground_state": {"method": "r²SCAN+rVV10", "program": "dft", "energy_above_hull_meV_per_atom": 398, "magnetic_order": "none"}, "notes_on_the_results": {"notes": ["Without the coupling, neither edge is a threefold level that lies clear of the other bands, so no split-off energy is given.", "Spins at the valence edge: the band's two branches lie within 1 meV of each other. Near Γ they have no splitting that is linear in k, or one with a coefficient under 0.05 eV Å.", "Spins at the conduction edge: the band's two branches lie within 1 meV of each other. Near the zone-boundary point k = (1, 0, 0) they have no splitting that is linear in k, or one with a coefficient under 0.05 eV Å."]}, "run_times": {"this_property": ["r²SCAN single point, 2 runs (62 atoms): 7 s (3×3×3 k-mesh) and 10 s (48 k-points) on 16 vCPUs (AMD EPYC).", "r²SCAN single point with band energies, 2 runs (62 atoms, 3×3×3 k-mesh): 17 s (bands at 27 k-points) and 17 s (bands at 16 k-points) on 16 vCPUs (AMD EPYC).", "r²SCAN+SOC single point with band energies (62 atoms, 3×3×3 k-mesh, with a search for the band edges over many further k-points): 3.1 min on 16 vCPUs (Intel Xeon).", "Together these used 63 vCPU-minutes."]}}